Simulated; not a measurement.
{"formula": "La3Mg4Ni4", "space_group": "Immm", "property": "plasma frequency and Fermi velocity", "method": {"name": "r²SCAN", "program": "The DFT code and BoltzTraP2 26.3.1", "known_error": "In our tests on 28 metals, its plasma frequencies missed the measured ones by 13% in the median and were mostly too high, most of all in the magnets Fe and FeSn, at 1.7 and 2.6 times the measured."}, "notes": ["BoltzTraP2 interpolated the bands from 1151 irreducible k-points. The sums over the Fermi surface are at 300 K, without spin–orbit coupling. The plasma frequency is Drude's, unscreened. All electrons are taken to have one mean free path λ, which isn't calculated. Correlations that make electrons heavier are left out."], "structure": {"cell": {"a": 3.793, "b": 8.156, "c": 14.947}, "sites": [["La", "2a", 0, 0, 0], ["La", "4j", 0.5, 0, 0.3876], ["Mg", "8l", 0, 0.315, 0.3226], ["Ni", "4h", 0, 0.2224, 0.5], ["Ni", "4i", 0, 0, 0.2462]], "relaxed_in": "r²SCAN", "starting_structure": "a calculated one from the Alexandria database"}, "values": {"plasma_frequency_eV": 2.96, "rms_fermi_velocity_1e5_m_per_s": 3.51, "resistivity_times_mean_free_path_1e-16_ohm_m2": 21.3, "lowest_plasma_frequency_eV": 2.64, "highest_plasma_frequency_eV": 3.48, "resistivity_times_mean_free_path_along_best_axis_1e-16_ohm_m2": 17.2, "resistivity_times_mean_free_path_along_worst_axis_1e-16_ohm_m2": 25.1}, "ground_state": {"method": "r²SCAN", "program": "dft", "energy_above_hull_meV_per_atom": 53, "magnetic_order": "none"}, "notes_on_the_results": {"notes": ["The plasma frequency is 3.48 eV along a, 2.69 along b and 2.64 along c, with a root mean square of 2.96. On their own k-mesh, these sums have 0.57 states per eV and atom at the Fermi level.", "The resistivity times λ is 17.2 × 10⁻¹⁶ Ω m² along a, 23.5 along c and 25.1 along b, with a harmonic mean of 21.3."]}, "run_times": {"this_property": ["r²SCAN single point with band energies, 7 runs (11 atoms, 225 k-points): from 10 s (bands at 77 k-points) to 46 s (bands at 1,151 k-points) on 16 vCPUs (AMD EPYC), summing to 2.8 min.", "BoltzTraP2, band interpolation and Boltzmann transport, 4 runs (11 atoms): from 3 s (7 bands, 77 irreducible k-points) to 9 s (8 bands, 1,151 irreducible k-points) on 4 vCPUs (AMD EPYC), summing to 19 s.", "Together these used 46 vCPU-minutes."]}}